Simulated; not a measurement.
{"material": "amorphous SiO₂/largely crystalline HfO₂ with an oxide layer of 75% Ba and 25% Lu", "family": "dipole layers between amorphous silica and largely crystalline hafnia", "design": {"dopant": "Ba", "codopant": "Lu", "share": 25}, "added_cations_1e14_per_cm2": {"Ba": 5.44, "Lu": 1.81}, "method": "Learned potentials made this structure. NEP89 quenched the two films, and PET-MAD relaxed them, and then, with every mass set to 25 u, melted the middle of the stack at 5000 K, held it at 3200 K for 4.5 ps, cooled it to 1400 K in 9 ps and then to 100 K, and relaxed it. r²SCAN at 500 eV (PAW, Γ point, dipole correction) then relaxed it for up to 12 steps, towards 0.12 eV/Å. Atoms tagged 0 stayed where the potentials put them, and those tagged 2 moved as one body. The undoped stacks' and crystalline oxides' values were calculated beforehand in the DFT code, with the same PAW files. A threshold shift is the vacuum step of a blank, which is the same stack with a layer of HfO₂, less this stack's.", "check_against_measurements": "This method missed its check: for six elements, differences between mean shifts were 0.32 V off, where 0.25 was allowed and predicting no change gives 0.44. That supports a large change's direction, and not its size. The other quantities are unchecked. No measured shift was compared for Ba. No measured shift was compared for Lu.", "limits": "There is no silicon channel, gate metal or fixed charge, and the layer was put at the interface by hand. The potentials have no explicit long-range electrostatics. PET-MAD's energies favour large dipoles more than r²SCAN's do, so it probably exaggerates differences between layers. The slab's free faces can set its gap. The melt's height is fixed by an assumed volume for each oxide, which the added thickness mostly repeats.", "note": "This is one small glass. Its step scatters from glass to glass by 0.6 to 1.2 V, depending on the layer, so only the mean of many is a prediction. A state's shares are as the DFT code divides it among the atoms, and another division would give other shares.", "zero_of_the_shifts": "The blank only adds HfO₂ to HfO₂, which should shift nothing, yet its vacuum step lies 0.26 ± 0.05 V from that of the stack with no layer, for an unknown cause. So the zero of these shifts is unsure by about that much, and those from the blank were mostly more negative than the measured ones.", "threshold_shift_of_all_cells_V": {"mean": -1.091, "standard_error": 0.083, "cells": 128, "mean_from_the_stack_with_no_layer": -0.827}, "r2SCAN": {"vacuum_step_hafnia_less_silica_eV": 0.024, "slab_gap_eV": 3.707, "highest_filled_state_shares": {"O": 0.95, "Si": 0.0, "Hf": 0.05, "Lu": 0.0, "Ba": 0.0}, "lowest_empty_state_shares": {"O": 0.63, "Si": 0.27, "Hf": 0.02, "Lu": 0.01, "Ba": 0.08}, "threshold_shift_V": -1.584, "largest_force_left_eV_per_angstrom": 0.044, "dopants": {"Ba": {"effective_coordination_number": 5.67, "oxygen_bond_angstrom": 2.745, "share_of_its_oxygens_on_Si": 0.62, "share_of_its_oxygens_on_Hf": 0.52}, "Lu": {"effective_coordination_number": 5.45, "oxygen_bond_angstrom": 2.272, "share_of_its_oxygens_on_Si": 0.25, "share_of_its_oxygens_on_Hf": 0.75}}, "Si_O_Si_bridges": 42, "oxygens_on_one_Si": 12, "O_O_bonds": 0}, "structure_from_the_learned_potentials": {"cell_angstrom": [10.5, 10.5, 30.0], "elements": "O O Si O O O O Si Si O O Si O O O Si O O Si Si Si O O Si O O O Si O O Si Si O O O O O Si Si O O O Si Si O O Si O O Si O O O O O O O O O Si O Si Si O O O O Si Si O O Si O Hf O Hf O Hf Hf O O Hf Hf O O O O Hf O O O O O O O Hf O Hf O Hf O Hf O O Hf O O Hf O O O Hf O Hf O O O O O Hf O O O Hf O O O O Hf Hf O Hf Hf Hf O O O Hf O O O O O Hf O Lu Ba O Ba O O Lu O Ba O O O Ba O Ba Ba", "tags": "01110100010100111001001000001100110001001010111011101010000110101111011111221112112122221122211211111212211122222222111112111212122112122221122211111111111111111", "positions_angstrom": [[2.293, 9.936, 7.398], [7.477, 0.763, 10.582], [6.029, 6.233, 12.646], [4.253, 10.361, 13.175], [10.026, 10.475, 7.603], [9.263, 5.691, 11.928], [7.614, 9.796, 6.294], [3.198, 8.731, 6.803], [0.568, 2.601, 8.871], [6.596, 7.008, 13.936], [9.346, 1.275, 5.506], [3.74, 9.849, 11.762], [1.461, 1.271, 8.879], [9.196, 4.045, 5.637], [2.664, 4.092, 14.637], [7.061, 6.278, 9.797], [6.206, 6.769, 11.098], [6.15, 9.936, 8.45], [1.002, 10.329, 8.297], [8.294, 2.638, 15.144], [3.392, 6.002, 7.68], [3.493, 7.612, 7.956], [7.233, 2.093, 14.058], [0.441, 7.893, 6.003], [5.853, 1.203, 6.488], [0.282, 7.858, 7.645], [1.754, 5.787, 7.746], [6.083, 5.442, 6.945], [8.374, 7.275, 9.967], [4.752, 0.093, 10.603], [0.398, 6.431, 8.455], [9.341, 2.633, 6.427], [7.604, 4.761, 10.127], [3.484, 3.36, 11.166], [2.081, 8.043, 5.731], [0.166, 2.857, 7.329], [4.703, 9.292, 6.322], [2.996, 4.345, 10.026], [6.062, 10.117, 6.833], [10.09, 9.16, 5.422], [4.594, 4.424, 18.911], [6.029, 2.026, 8.949], [3.168, 6.753, 12.031], [9.2, 10.286, 6.198], [0.748, 9.441, 9.631], [1.432, 3.784, 9.606], [0.502, 9.766, 11.177], [9.614, 5.577, 7.859], [9.978, 0.523, 11.513], [3.454, 4.5, 15.995], [9.672, 2.282, 9.644], [6.267, 6.156, 8.388], [6.842, 4.755, 12.631], [4.55, 5.86, 6.478], [1.988, 10.097, 11.821], [10.116, 6.56, 5.491], [7.469, 5.895, 6.172], [5.995, 3.833, 6.949], [8.076, 2.392, 7.406], [6.056, 0.548, 9.682], [3.734, 8.227, 11.536], [9.087, 5.544, 6.283], [8.883, 1.582, 10.865], [3.85, 4.76, 8.649], [10.178, 8.402, 11.736], [2.784, 5.819, 10.739], [4.439, 5.985, 12.785], [9.641, 7.036, 10.976], [6.465, 2.39, 7.431], [9.923, 2.541, 14.86], [0.361, 6.535, 10.04], [8.11, 4.477, 11.638], [9.952, 9.44, 16.191], [7.997, 0.23, 20.438], [4.631, 0.482, 22.569], [8.123, 1.744, 24.148], [1.176, 4.666, 18.877], [2.838, 3.433, 19.126], [4.727, 0.142, 20.238], [6.369, 2.895, 24.576], [1.411, 2.275, 20.072], [6.557, 8.208, 18.46], [9.869, 4.329, 23.045], [9.875, 9.701, 20.956], [4.63, 5.731, 22.563], [9.876, 0.453, 24.522], [1.119, 0.487, 22.564], [4.625, 6.991, 24.145], [2.773, 10.014, 20.806], [9.524, 7.075, 19.673], [9.878, 8.144, 24.575], [8.126, 8.46, 22.761], [4.628, 8.458, 22.756], [6.35, 9.53, 20.961], [5.313, 7.235, 17.14], [4.624, 1.744, 24.148], [6.451, 6.844, 19.842], [4.731, 5.643, 20.437], [4.895, 9.396, 18.674], [10.099, 3.295, 19.477], [8.013, 7.412, 17.171], [1.12, 1.744, 24.146], [3.705, 1.46, 18.871], [1.12, 3.211, 22.755], [1.122, 6.994, 24.141], [0.374, 10.389, 18.438], [9.39, 1.645, 20.24], [10.286, 0.994, 16.539], [6.379, 0.453, 24.519], [4.623, 3.205, 22.753], [2.872, 5.702, 24.507], [9.876, 9.581, 23.048], [8.118, 5.737, 22.564], [2.871, 4.324, 23.042], [8.12, 3.21, 22.757], [1.114, 5.735, 22.561], [8.214, 1.448, 16.338], [2.991, 3.306, 17.066], [6.435, 4.589, 20.979], [9.842, 8.555, 18.029], [4.878, 1.172, 15.983], [2.873, 8.142, 24.573], [6.373, 1.334, 19.912], [3.302, 0.75, 16.939], [9.932, 4.706, 20.974], [6.374, 5.702, 24.521], [2.857, 5.943, 16.56], [6.373, 8.143, 24.578], [3.276, 7.559, 17.722], [6.378, 9.577, 23.05], [8.131, 0.486, 22.566], [0.943, 0.358, 20.373], [8.162, 5.681, 20.368], [6.372, 4.328, 23.047], [1.655, 0.923, 15.819], [9.87, 2.895, 24.575], [2.873, 0.452, 24.515], [8.124, 6.991, 24.149], [2.872, 2.893, 24.573], [5.068, 4.564, 15.775], [10.441, 2.636, 17.634], [1.125, 8.461, 22.751], [9.869, 5.703, 24.517], [2.876, 9.577, 23.048], [8.435, 4.366, 18.889], [1.096, 6.31, 20.209], [1.156, 4.01, 12.709], [1.132, 7.555, 18.092], [1.606, 8.951, 14.554], [8.093, 9.584, 18.738], [8.687, 2.964, 11.806], [6.681, 6.022, 15.873], [7.964, 4.174, 15.716], [6.527, 10.207, 14.809], [3.088, 9.247, 16.658], [3.312, 6.978, 19.667], [1.925, 6.811, 13.022], [6.375, 2.863, 17.857], [2.972, 4.557, 20.909], [0.21, 4.836, 16.448], [4.816, 2.777, 13.441]]}, "structure_after_r2SCAN": {"cell_angstrom": [10.5, 10.5, 30.0], "elements": "O O Si O O O O Si Si O O Si O O O Si O O Si Si Si O O Si O O O Si O O Si Si O O O O O Si Si O O O Si Si O O Si O O Si O O O O O O O O O Si O Si Si O O O O Si Si O O Si O Hf O Hf O Hf Hf O O Hf Hf O O O O Hf O O O O O O O Hf O Hf O Hf O Hf O O Hf O O Hf O O O Hf O Hf O O O O O Hf O O O Hf O O O O Hf Hf O Hf Hf Hf O O O Hf O O O O O Hf O Lu Ba O Ba O O Lu O Ba O O O Ba O Ba Ba", "tags": "01110100010100111001001000001100110001001010111011101010000110101111011111221112112122221122211211111212211122222222111112111212122112122221122211111111111111111", "positions_angstrom": [[2.293, 9.936, 7.398], [7.471, 0.758, 10.56], [5.984, 6.201, 12.574], [4.27, 10.26, 13.123], [10.026, 10.475, 7.603], [9.238, 5.699, 11.923], [7.614, 9.796, 6.294], [3.198, 8.731, 6.803], [0.568, 2.601, 8.871], [6.595, 6.996, 13.826], [9.346, 1.275, 5.506], [3.717, 9.787, 11.723], [1.461, 1.271, 8.879], [9.196, 4.045, 5.637], [2.687, 3.987, 14.374], [7.078, 6.287, 9.78], [6.179, 6.768, 11.044], [6.15, 9.936, 8.45], [1.002, 10.329, 8.297], [8.322, 2.473, 14.839], [3.392, 6.002, 7.68], [3.493, 7.612, 7.956], [7.275, 1.876, 13.762], [0.441, 7.893, 6.003], [5.853, 1.203, 6.488], [0.282, 7.858, 7.645], [1.754, 5.787, 7.746], [6.083, 5.442, 6.945], [8.383, 7.29, 9.955], [4.74, 0.058, 10.57], [0.398, 6.431, 8.455], [9.341, 2.633, 6.427], [7.631, 4.773, 10.082], [3.49, 3.261, 11.066], [2.081, 8.043, 5.731], [0.166, 2.857, 7.329], [4.703, 9.292, 6.322], [2.991, 4.309, 10.0], [6.062, 10.117, 6.833], [10.09, 9.16, 5.422], [4.586, 4.272, 18.576], [6.029, 2.026, 8.949], [3.104, 6.682, 11.993], [9.2, 10.286, 6.198], [0.735, 9.435, 9.616], [1.414, 3.788, 9.581], [0.491, 9.764, 11.163], [9.614, 5.577, 7.859], [9.97, 0.523, 11.497], [3.467, 4.392, 15.736], [9.672, 2.255, 9.627], [6.267, 6.156, 8.388], [6.794, 4.727, 12.546], [4.55, 5.86, 6.478], [1.982, 10.102, 11.778], [10.116, 6.56, 5.491], [7.469, 5.895, 6.172], [5.995, 3.833, 6.949], [8.076, 2.392, 7.406], [6.044, 0.545, 9.681], [3.644, 8.172, 11.485], [9.087, 5.544, 6.283], [8.868, 1.58, 10.857], [3.85, 4.76, 8.649], [10.166, 8.408, 11.723], [2.785, 5.774, 10.681], [4.401, 5.97, 12.736], [9.642, 7.03, 10.979], [6.465, 2.39, 7.431], [9.94, 2.396, 14.517], [0.357, 6.535, 10.034], [8.102, 4.488, 11.604], [9.899, 9.273, 15.894], [7.988, 0.086, 20.122], [4.615, 0.291, 22.226], [8.107, 1.553, 23.805], [1.172, 4.512, 18.551], [2.829, 3.271, 18.813], [4.709, -0.014, 19.942], [6.353, 2.704, 24.234], [1.402, 2.104, 19.732], [6.535, 8.079, 18.252], [9.853, 4.138, 22.703], [9.861, 9.516, 20.599], [4.614, 5.54, 22.221], [9.86, 0.262, 24.18], [1.104, 0.296, 22.222], [4.609, 6.8, 23.802], [2.753, 9.842, 20.472], [9.51, 6.892, 19.354], [9.863, 7.953, 24.232], [8.11, 8.269, 22.419], [4.612, 8.267, 22.414], [6.35, 9.333, 20.596], [5.328, 7.094, 16.909], [4.608, 1.553, 23.805], [6.448, 6.664, 19.576], [4.733, 5.465, 20.113], [4.843, 9.208, 18.403], [10.101, 3.124, 19.141], [8.017, 7.262, 16.936], [1.105, 1.553, 23.804], [3.715, 1.31, 18.569], [1.104, 3.02, 22.413], [1.106, 6.804, 23.799], [0.36, 10.25, 18.107], [9.394, 1.481, 19.924], [10.296, 0.818, 16.268], [6.364, 0.262, 24.177], [4.607, 3.014, 22.41], [2.856, 5.511, 24.165], [9.86, 9.39, 22.706], [8.103, 5.546, 22.222], [2.856, 4.134, 22.7], [8.104, 3.019, 22.415], [1.099, 5.544, 22.219], [8.247, 1.308, 16.052], [2.988, 3.16, 16.758], [6.426, 4.383, 20.628], [9.804, 8.383, 17.749], [4.922, 1.045, 15.741], [2.857, 7.951, 24.231], [6.354, 1.174, 19.627], [3.307, 0.641, 16.636], [9.92, 4.522, 20.635], [6.358, 5.511, 24.178], [2.879, 5.826, 16.302], [6.357, 7.952, 24.236], [3.29, 7.447, 17.467], [6.363, 9.386, 22.708], [8.115, 0.295, 22.224], [0.929, 0.194, 20.053], [8.148, 5.482, 20.042], [6.356, 4.138, 22.705], [1.649, 0.77, 15.509], [9.855, 2.704, 24.232], [2.857, 0.261, 24.173], [8.109, 6.8, 23.806], [2.856, 2.702, 24.23], [5.082, 4.432, 15.528], [10.466, 2.493, 17.298], [1.109, 8.27, 22.408], [9.854, 5.512, 24.175], [2.86, 9.386, 22.706], [8.436, 4.195, 18.538], [1.084, 6.136, 19.906], [1.099, 3.64, 12.61], [1.128, 7.435, 17.773], [1.563, 8.783, 14.422], [8.073, 9.462, 18.408], [8.698, 2.986, 11.749], [6.715, 5.884, 15.69], [7.986, 4.008, 15.388], [6.611, 9.984, 14.668], [3.12, 9.141, 16.401], [3.3, 6.815, 19.385], [1.834, 6.694, 12.935], [6.36, 2.689, 17.566], [2.97, 4.368, 20.577], [0.216, 4.716, 16.148], [4.851, 2.604, 13.303]]}, "run_times": ["melt and quench of 2 cells with the learned potential PET-MAD, 64 runs (161 atoms): 1,954 to 5,116 s each on 4 vCPUs (AMD EPYC, Intel Xeon).", "r²SCAN relaxation, 128 runs (161 atoms): 110 to 1,022 s each on 16 vCPUs (AMD EPYC, Intel Xeon).", "HSE06 single point, 4 runs (161 atoms): 421 to 685 s each on 16 vCPUs (AMD EPYC, Intel Xeon)."]}